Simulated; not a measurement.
{"formula": "TaNi5Cu2", "space_group": "I4/mmm", "property": "plasma frequency and Fermi velocity", "method": {"name": "r²SCAN", "program": "The DFT code and BoltzTraP2 26.3.1", "known_error": "In our tests on 28 metals, its plasma frequencies missed the measured ones by 13% in the median and were mostly too high, most of all in the magnets Fe and FeSn, at 1.7 and 2.6 times the measured."}, "notes": ["BoltzTraP2 interpolated the bands from 525 irreducible k-points. The sums over the Fermi surface are at 300 K, without spin–orbit coupling. The plasma frequency is Drude's, unscreened. All electrons are taken to have one mean free path λ, which isn't calculated. Correlations that make electrons heavier are left out."], "values": {"plasma_frequency_eV": 2.99, "rms_fermi_velocity_1e5_m_per_s": 2.93, "resistivity_times_mean_free_path_1e-16_ohm_m2": 18.5, "lowest_plasma_frequency_eV": 2.76, "highest_plasma_frequency_eV": 3.42, "resistivity_times_mean_free_path_along_best_axis_1e-16_ohm_m2": 16.7, "resistivity_times_mean_free_path_along_worst_axis_1e-16_ohm_m2": 19.5}, "structure": {"cell": {"a": 3.631, "c": 13.91}, "sites": [["Ta", "2a", 0, 0, 0], ["Ni", "2b", 0, 0, 0.5], ["Ni", "8g", 0, 0.5, 0.1272], ["Cu", "4e", 0, 0, 0.2521]], "relaxed_in": "r²SCAN", "starting_structure": "a calculated one from the Alexandria database"}, "ground_state": {"method": "r²SCAN", "program": "dft", "energy_above_hull_meV_per_atom": 22, "magnetic_order": "none"}, "notes_on_the_results": {"notes": ["The plasma frequency is 2.76 eV in the ab plane and 3.42 along c, with a root mean square of 2.99.", "The resistivity times λ is 19.5 × 10⁻¹⁶ Ω m² in the ab plane and 16.7 along c, with a harmonic mean of 18.5."]}, "run_times": {"this_property": ["r²SCAN single point with band energies, 2 runs (8 atoms, 512 k-points): 32 s (bands at 87 k-points) and 46 s (bands at 212 k-points) on 4 vCPUs (Intel Xeon).", "r²SCAN single point with band energies, 3 runs (8 atoms, 512 k-points): from 17 s (bands at 320 k-points) to 28 s (bands at 525 k-points) on 16 vCPUs, summing to 62 s.", "BoltzTraP2, band interpolation and Boltzmann transport, 3 runs (8 atoms, 8 bands): from 4 s (87 irreducible k-points) to 7 s (525 irreducible k-points) on 4 vCPUs (Intel Xeon), summing to 16 s.", "Together these used 23 vCPU-minutes."]}}